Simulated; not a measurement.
{"material": "amorphous Ge₄₉Si₈Te₂₉Se₁₄", "family": "selector and phase-change alloys", "design": {"base": "Ge", "second": "Si", "second_percent": 8, "third": "Te", "third_percent": 29, "fourth": "Se", "fourth_percent": 14}, "nominal_atomic_percent": {"Ge": 49.0, "Se": 14.0, "Si": 8.0, "Te": 29.0}, "method": "One cell of this glass, which learned potentials quenched from the melt and DFT then relaxed. One cell's values scatter about the glass's. The melts were cooled under a load, which was chosen to bring six trial glasses near their measured densities. So fast a quench leaves more disorder than a real glass has, and the composition may really crystallise or unmix. VASP then calculated the cells in r²SCAN+rVV10 at one k-point, without spin. A cell counts as relaxed if no force is over 0.15 eV/Å. A learned potential proposes how the ions follow a strain or a field, and directions in which it slides are pinned. That can leave one cell's modulus a fifth too high. The moduli are Voigt's averages, an upper bound. Neighbours are counted within 0.4 Å of the sum of their covalent radii but not across four-membered rings, and their means are over the atoms. The mean bond length averages each kind of bond's median. The formation energy is from the elements' crystals and molecules, whose runs had their own cutoff and k-meshes, with no correction. The electrons' responses are plain r²SCAN's. The spectrum is of independent electrons on a finer mesh, with the empty bands raised by HSE06's shift. Tauc's line is fitted where α is 100,000 to 400,000 per cm. The index is at 1550 nm, from that spectrum alone. The index leaves out the defects' absorption, below the Tauc gap or under 0.25 eV in r²SCAN. A nearly gapless cell's index can be a fifth from the others'.", "check_against_measurements": {"summary": "Against measurements on chalcogenide films and glasses, this method's mean error, and its root-mean-square error in a change, were: density 3% low and 4% (32 cases, and 1 with no value); Young's modulus 14% low and 20% (32 cases); index 7% high and 11% (18 cases); dielectric constant κ 4% high and 24% (8 cases, and 2 with no value); Tauc gap 22% low and 29% (27 cases). Over amorphous materials of all sorts, they were 1% high and 2% for 50 bond lengths, and 1% high and 13% for 53 coordination numbers. Between like materials the Tauc gap did no better than predicting no change. There were too few cases to judge dielectric constant κ. No formation energy or thermal conductivity was compared.", "properties": {"density": {"bar": "met", "least_change_taken_as_resolved": "10%"}, "Young's modulus": {"bar": "missed, with an error in a change of 20%, against a bar of 13% and 44% for predicting no change", "least_change_taken_as_resolved": "22%"}, "refractive index": {"bar": "missed, with an error in a change of 11%, against a bar of 3.5% and 22% for predicting no change", "least_change_taken_as_resolved": "13%"}, "mean bond length": {"bar": "missed, with an error in a change of 2.7% among films, against a bar of 2% and 22% for predicting no change", "least_change_taken_as_resolved": "4%"}, "mean coordination number": {"bar": "missed, with an error in a change of 13% (15% among films), against a bar of 10% and 69% for predicting no change", "least_change_taken_as_resolved": "17%"}}, "failed": {"Tauc gap, between like materials": "an error in a change of 29%, against a bar of 9% and 24% for predicting no change"}}, "atoms_in_the_cell": {"Ge": 49, "Se": 14, "Si": 8, "Te": 29}, "density_g_per_cm3": 4.962, "youngs_modulus_gpa": 33.712, "mean_coordination": 3.2, "mean_bond_length_angstrom": 2.55, "formation_energy_ev_per_atom": 0.029, "refractive_index": 3.709, "tauc_gap_ev": 0.462, "bulk_modulus_gpa": 24.555, "shear_modulus_gpa": 13.26, "hse06_gap_between_levels_at_gamma_ev": 0.591, "failures": ["It gave no response to a field. Its ε∞ was very uneven or far too large, as a level in the gap can make it, and is left out."], "structure_from_the_learned_potential": {"cubic_cell_side_angstrom": 14.262, "positions_angstrom": {"Ge": [[6.916, 0.028, 3.767], [12.95, 1.418, 11.203], [13.356, 6.947, 4.359], [12.058, 5.272, 5.659], [10.82, 4.95, 9.543], [4.162, 12.956, 6.92], [9.648, 5.779, 6.009], [2.279, 6.57, 11.622], [10.581, 7.387, 10.08], [5.418, 12.0, 8.834], [10.127, 9.052, 14.056], [10.832, 0.039, 5.396], [6.624, 4.055, 3.086], [11.462, 1.279, 13.211], [1.854, 7.413, 9.338], [3.591, 6.174, 8.113], [4.544, 12.332, 11.136], [0.774, 5.467, 0.55], [6.251, 1.83, 9.933], [7.575, 11.49, 5.99], [13.865, 1.751, 6.8], [8.375, 5.761, 3.806], [9.809, 0.093, 10.118], [0.488, 11.192, 7.831], [7.291, 8.998, 5.71], [12.419, 8.604, 2.686], [8.135, 12.744, 11.815], [9.071, 0.716, 12.845], [12.005, 0.354, 7.599], [12.415, 12.718, 2.368], [13.217, 11.981, 12.916], [12.905, 13.935, 0.177], [4.616, 9.728, 8.875], [6.081, 4.144, 13.148], [1.618, 0.637, 5.864], [6.288, 13.738, 1.377], [0.564, 3.047, 10.631], [4.07, 4.61, 11.588], [8.921, 12.991, 4.515], [1.982, 8.777, 12.965], [0.061, 3.041, 3.325], [0.282, 3.642, 8.232], [0.066, 9.99, 14.129], [7.891, 11.995, 8.501], [14.047, 3.147, 0.869], [2.264, 12.847, 12.019], [12.768, 5.333, 7.994], [13.429, 13.259, 10.733], [9.901, 8.954, 2.721]], "Se": [[7.388, 10.96, 13.419], [10.663, 2.139, 4.286], [4.635, 5.303, 3.547], [1.604, 10.471, 11.196], [8.999, 4.553, 7.91], [5.54, 8.633, 10.834], [0.607, 1.012, 14.259], [1.888, 1.529, 3.675], [12.918, 13.369, 4.611], [3.103, 4.643, 0.328], [3.689, 1.012, 7.082], [5.54, 12.458, 4.945], [10.629, 9.5, 5.246], [11.37, 1.985, 9.366]], "Si": [[6.238, 2.863, 0.974], [2.224, 9.765, 9.044], [13.956, 7.356, 8.34], [9.354, 8.124, 6.52], [3.833, 9.852, 14.006], [5.455, 10.388, 12.352], [4.382, 6.197, 1.431], [12.644, 2.996, 5.044]], "Te": [[2.918, 2.213, 11.309], [12.772, 8.851, 10.035], [3.541, 8.541, 1.934], [11.535, 3.473, 0.266], [0.387, 8.435, 6.131], [3.001, 12.095, 0.418], [2.425, 4.212, 6.84], [9.856, 12.103, 2.232], [5.887, 0.073, 12.054], [1.108, 5.489, 3.459], [8.321, 1.392, 1.154], [5.577, 5.174, 9.46], [7.124, 8.085, 3.298], [14.244, 5.255, 11.914], [10.777, 11.162, 12.425], [6.657, 2.311, 5.029], [8.767, 8.783, 8.846], [6.42, 6.566, 14.208], [11.504, 12.418, 9.018], [4.834, 8.285, 6.657], [8.063, 0.475, 8.165], [9.389, 7.161, 12.381], [1.231, 13.494, 9.212], [12.639, 7.935, 0.051], [14.232, 10.699, 2.478], [8.161, 3.05, 11.622], [1.92, 12.159, 5.696], [4.343, 1.329, 1.297], [10.386, 6.162, 2.257]]}}, "structure_relaxed_by_dft": {"cubic_cell_side_angstrom": 14.218, "positions_angstrom": {"Ge": [[6.817, 0.028, 3.65], [12.927, 1.382, 11.306], [13.325, 6.86, 4.366], [12.0, 5.2, 5.633], [10.629, 5.005, 9.465], [4.199, 12.89, 6.933], [9.595, 5.772, 5.943], [2.115, 6.557, 11.58], [10.493, 7.456, 9.954], [5.498, 11.867, 8.801], [10.029, 8.966, 14.02], [10.754, 14.196, 5.277], [6.602, 4.071, 3.034], [11.481, 1.234, 13.297], [1.796, 7.373, 9.298], [3.485, 6.131, 8.037], [4.568, 12.25, 11.095], [0.864, 5.537, 0.649], [6.148, 1.862, 9.835], [7.659, 11.436, 5.876], [13.64, 1.651, 6.825], [8.378, 5.765, 3.722], [9.683, 14.185, 10.122], [0.506, 11.173, 7.821], [7.25, 8.969, 5.611], [12.511, 8.543, 2.685], [8.269, 12.727, 12.016], [9.078, 0.836, 12.784], [11.496, 0.693, 7.592], [12.496, 12.501, 2.443], [13.196, 11.948, 12.882], [12.922, 13.846, 0.32], [4.612, 9.611, 8.842], [6.042, 4.244, 13.065], [1.587, 0.611, 6.022], [6.148, 13.72, 1.227], [0.496, 3.019, 10.589], [4.029, 4.759, 11.554], [8.863, 12.939, 4.291], [2.016, 8.75, 12.93], [0.159, 2.992, 3.394], [0.167, 3.582, 8.186], [0.01, 9.829, 13.994], [7.959, 11.938, 8.405], [14.135, 3.141, 0.929], [2.296, 12.79, 11.974], [12.65, 5.31, 7.986], [13.37, 13.234, 10.651], [9.974, 8.94, 2.779]], "Se": [[7.331, 10.804, 13.447], [10.779, 1.989, 3.949], [4.715, 5.453, 3.631], [1.582, 10.412, 11.146], [8.882, 4.473, 7.777], [5.426, 8.506, 10.871], [0.676, 0.991, 0.04], [1.977, 1.504, 3.835], [12.814, 13.068, 4.739], [3.2, 4.715, 0.402], [3.755, 0.979, 7.18], [5.553, 12.385, 4.928], [10.684, 9.447, 5.287], [11.184, 2.093, 9.809]], "Si": [[6.146, 2.912, 0.902], [2.237, 9.723, 9.004], [13.835, 7.347, 8.323], [9.296, 8.105, 6.479], [3.844, 9.849, 13.993], [5.443, 10.311, 12.32], [4.489, 6.26, 1.478], [12.59, 2.928, 5.001]], "Te": [[2.885, 2.378, 11.386], [12.715, 8.888, 10.012], [3.694, 8.615, 1.997], [11.607, 3.488, 0.27], [0.337, 8.432, 6.122], [3.069, 12.108, 0.479], [2.331, 4.169, 6.8], [9.836, 12.059, 2.04], [5.962, 0.039, 11.977], [1.157, 5.471, 3.466], [8.244, 1.455, 1.078], [5.512, 5.203, 9.387], [7.212, 8.172, 3.178], [14.096, 5.204, 11.915], [10.798, 11.072, 12.398], [6.577, 2.3, 4.961], [8.571, 8.813, 8.767], [6.556, 6.573, 14.2], [11.515, 12.531, 8.816], [4.683, 8.17, 6.604], [8.002, 0.576, 8.143], [9.484, 6.983, 12.29], [1.274, 13.472, 9.203], [12.526, 7.829, 0.024], [0.222, 10.437, 2.351], [8.017, 3.272, 11.527], [1.951, 12.135, 5.674], [4.234, 1.39, 1.193], [10.425, 6.119, 2.226]]}}, "run_times": ["melt and quench on a learned NEP in LAMMPS, and an anneal on PET-MAD-S 1.6, 6 runs (100 atoms): 1,142 to 2,026 s each on 4 vCPUs (AMD EPYC).", "r²SCAN+rVV10 relaxation in VASP, 6 runs (100 atoms): 509 to 2,410 s each on 16 vCPUs (AMD EPYC, Intel Xeon).", "r²SCAN response to a field in VASP, 3 runs (100 atoms): 2,787 to 3,715 s each on 16 vCPUs (AMD EPYC).", "r²SCAN+rVV10 force constants in VASP, 3 runs (100 atoms): 365 to 532 s each on 16 vCPUs (AMD EPYC, Intel Xeon).", "r²SCAN+rVV10 elastic constants in VASP, 6 runs (100 atoms): 603 to 3,683 s each on 16 vCPUs (AMD EPYC, Intel Xeon).", "HSE06 levels in VASP, 4 runs (100 atoms): 196 to 229 s each on 16 vCPUs (AMD EPYC, Intel Xeon).", "r²SCAN optical spectrum in VASP, 4 runs (100 atoms): 391 to 748 s each on 16 vCPUs (AMD EPYC, Intel Xeon).", "r²SCAN response to a field in VASP, with no result: 4,590 s on 16 vCPUs (AMD EPYC)."]}